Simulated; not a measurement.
{"formula": "K2P3", "space_group": "Fddd", "property": "dielectric response", "method": {"name": "r²SCAN perturbation theory for the field, and r²SCAN+rVV10 finite displacements for the vibrations, at 0 K", "program": "dft", "known_error": "In our tests against measurements, in r²SCAN, electronic permittivities of main-group and closed-shell compounds were typically 4% too high (65 crystals), and static ones under 20 were 4% off (85, mostly measured at room temperature)."}, "notes": ["In our tests on crystals that have gaps under 1.5 eV and no Pb or Bi, the electronic permittivity was up to 40% off.", "The indices and the reflectance, at normal incidence, hold well below the gap and above the vibrations, and the polarisability is by Clausius and Mossotti's relation. A single permittivity is a mean over directions, and the single index and the reflectance follow from the mean electronic permittivity. The principal indices are listed lowest first, and the birefringence is their spread.", "Tensors have x along a and y in the plane of a and b, and a Born tensor is that of the atom at its site's listed position, with a row for each direction of the field. An element's sites are numbered in the structure's order.", "The listed frequencies are harmonic, at Γ and transverse, with each degenerate set given once. Stability away from Γ wasn't calculated.", "The remaining notes are on the crystal's structure and ground state.", "The gap in r²SCAN+rVV10 is typically 20 to 30% too narrow, by our tests."], "caution": "Some of these results are doubtful; see the notes after them.", "structure": {"origin_choice": 2, "cell": {"a": 8.242, "b": 14.646, "c": 18.573}, "sites": [["K", "16g", 0.125, 0.125, 0.2508], ["K", "16g", 0.125, 0.125, 0.4891], ["P", "16f", 0.125, 0.4782, 0.125], ["P", "32h", 0.1021, 0.3014, 0.8769]], "relaxed_in": "r²SCAN+rVV10", "starting_structure": "a calculated one from the Materials Project"}, "values": {"static_permittivity": 7.39, "electronic_permittivity": 4.61, "ionic_permittivity": 2.78, "refractive_index": 2.15, "principal_refractive_indices": [1.899, 2.251, 2.271], "birefringence": 0.372, "reflectance_below_the_gap": 0.133, "electronic_polarisability_Å3_per_formula_unit": 18.3, "static_permittivity_tensor": [[8.46, 0, 0], [0, 8.13, 0], [0, 0, 5.6]], "electronic_permittivity_tensor": [[5.07, 0, 0], [0, 5.16, 0], [0, 0, 3.61]], "born_charges_e": [{"site": "K1", "mean": 1.31, "tensor": [[1.56, 0.34, 0], [0.34, 1.19, 0], [0, 0, 1.17]]}, {"site": "K2", "mean": 0.96, "tensor": [[0.57, 0.36, 0], [0.36, 0.97, 0], [0, 0, 1.35]]}, {"site": "P1", "mean": -0.79, "tensor": [[0.04, 0, -0.21], [0, -1.59, 0], [-0.03, 0, -0.81]]}, {"site": "P2", "mean": -0.74, "tensor": [[-1.08, 0.67, -0.16], [0.71, -0.28, -0.02], [-0.03, 0, -0.85]]}], "infrared_active_frequencies_cm-1": [66, 75, 77, 80, 88, 99, 103, 110, 114, 134, 142, 142, 152, 172, 178, 209, 370, 385, 388, 505, 517], "permittivity_that_each_adds": [0.1, 0.0, 0.05, 0.1, 0.15, 0.03, 0.2, 0.13, 0.35, 0.55, 0.48, 0.0, 0.0, 0.48, 0.03, 0.02, 0.0, 0.05, 0.04, 0.0, 0.0], "other_optical_frequencies_cm-1": [59, 69, 74, 75, 90, 91, 96, 98, 99, 101, 107, 109, 110, 120, 123, 128, 135, 156, 156, 169, 169, 173, 174, 177, 206, 206, 210, 354, 356, 371, 389, 390, 506, 515, 516, 517], "highest_polar_longitudinal_frequency_cm-1": 517}, "ground_state": {"method": "r²SCAN+rVV10", "program": "dft", "energy_above_hull_meV_per_atom": 0, "magnetic_order": "none"}, "notes_on_the_results": {"notes": ["The least direct gap is only 1.23 eV in r²SCAN+rVV10, whose gaps are usually too narrow, so the electronic permittivity and the figures that grow with it may be too large. In our tests r²SCAN's ε∞ was 7% above measurement in GaAs, but 29% in Cu₂O, whose band edge has d states.", "Of the 2.78 that the ions add to the mean permittivity, 0.55 comes from the vibration at 134 cm⁻¹ (kinetic energy 71% K and 29% P), 0.48 from that at 142 cm⁻¹ (69% K and 31% P) and 0.48 from that at 172 cm⁻¹ (52% P and 48% K). The lowest vibration that adds 0.1 or more is at 88 cm⁻¹ (64% K and 36% P), and adds 0.15. The polar vibrations' mean frequency, weighted by what each adds and taken over inverse squares, is 123 cm⁻¹. That leaves out those under 77 cm⁻¹, which together add only 0.10.", "The lowest optical vibration's kinetic energy is 80% P and 20% K, and the highest one's 100% P.", "The structure's symmetry forbids piezoelectricity."]}, "run_times": {"this_property": ["r²SCAN+rVV10 finite-difference Γ-point phonons with their ground state (20 atoms, 45 k-points): 2.4 min on 16 vCPUs (Intel Xeon).", "r²SCAN DFPT permittivity and Born charges with their ground state (20 atoms, 45 k-points, further k-points of its own for the field's response): 31 s on 16 vCPUs (Intel Xeon).", "Together these used 47 vCPU-minutes."]}}